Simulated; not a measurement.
{"formula": "Mg2ZrS4", "space_group": "Cmcm", "property": "effective masses", "method": {"name": "r²SCAN without spin–orbit coupling or phonons, as the bare bands' conductivity masses, averaged over each edge's carriers at 300 K", "program": "The DFT code and BoltzTraP2 26.3.1", "known_error": "In our tests against HSE06 with spin–orbit coupling, r²SCAN's mean masses were 8% off for the electrons of 12 semiconductors and 13% off for the holes of nine, which were mostly too light."}, "notes": ["A carrier's mass is the harmonic mean over directions.", "The distance to the next band is the least at one k-point, among the states within 0.1 eV of the edge.", "Coordinates of k are in the reciprocal axes of the conventional cell."], "values": {"electron_mass_mₑ": 0.39, "electron_masses_by_direction_mₑ": {"along a": 0.26, "along c": 0.34, "along b": 1.0}, "electron_density_of_states_mass_mₑ": 0.41, "effective_density_of_conduction_states_at_300_K_per_cm3": 6.5e+18, "conduction_bottom_at": "zone-boundary point k = (0, 1, 0)", "distance_to_the_next_conduction_band_eV": 0.48, "hole_mass_mₑ": 0.88, "hole_masses_by_direction_mₑ": {"along c": 0.42, "along b": 1.6, "along a": 2.5}, "hole_density_of_states_mass_mₑ": 1.7, "effective_density_of_valence_states_at_300_K_per_cm3": 5.6e+19, "valence_top_at": "near k = (0.07, 0, 0)", "distance_to_the_next_valence_band_eV": 0.41}, "structure": {"cell": {"a": 3.554, "b": 12.147, "c": 12.218}, "sites": [["Mg", "8f", 0, 0.3749, 0.0656], ["Zr", "4c", 0, 0.1226, 0.25], ["S", "4a", 0, 0, 0], ["S", "4c", 0, 0.4695, 0.25], ["S", "8f", 0, 0.2796, 0.6214]], "relaxed_in": "r²SCAN", "starting_structure": "a calculated one from the Alexandria database"}, "ground_state": {"method": "r²SCAN", "program": "dft", "energy_above_hull_meV_per_atom": 67, "magnetic_order": "none"}, "notes_on_the_results": {"notes": ["The valence band comes within 0.02 eV of its top at Γ too.", "The remaining notes are on the crystal's structure and ground state.", "At its size, the gap in r²SCAN is typically 20 to 40% too narrow, by our tests, and can be under half the real one."]}, "run_times": {"this_property": ["r²SCAN single point with band energies, 6 runs (14 atoms, 80 k-points): from 9 s (bands at 158 k-points) to 16 s (bands at 320 k-points) on 16 vCPUs (AMD EPYC), summing to 75 s.", "r²SCAN single point with band energies (14 atoms, 80 k-points, bands at 1 k-point): 10 s on 4 vCPUs (AMD EPYC).", "BoltzTraP2, band interpolation and Boltzmann transport (14 atoms, 4 bands, 681 irreducible k-points): 16 s on 4 vCPUs (Intel Xeon).", "Together these used 22 vCPU-minutes."]}}